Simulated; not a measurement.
{"material": "A free film of β (C2/m) Ga2O3 with (010) faces, 10 layers of cations thick, at +2% biaxial strain, bare", "series": ["A free film of β (C2/m) Ga2O3 with (010) faces, 10 layers of cations thick, bare. What changes is the strain."], "method": "Plane-wave PAW DFT in VASP 6.6.1, with static nuclei and a 600 eV cutoff, on a neutral periodic film of Ga40O60 with 14 Å of vacuum and a dipole correction. It was cut from the crystal's r²SCAN+rVV10 structure (indexed on a cell of 12.246, 3.042 and 5.813 Å at 90.0°, 103.8° and 90.0°), with a face of 5.929 × 12.487 Å at 76.3°. Energies are on a 3×1 k-mesh that is shifted off Γ. There is no vibrational energy, substrate or electrode. The learned potential PET-MAD, with an electrostatic term of ours, relaxed 2444 arrangements of a face on 4 cuts of the crystal, with the inside held, and then 81 whole films. It also relaxed 22 starts made from the forms that like films take at another thickness or strain, in a smaller cell or in a like compound. With steps from PET-MAD, r²SCAN+rVV10 relaxed 7 structures, and this is the lowest that keeps the phase. The others ended +0.13, +0.27, +0.41, +0.65, +0.76 and +0.83 eV from it. No larger cell was searched, and no other phase unless this film or a like one fell into it. Every atom was free, with no symmetry. The other functionals' values are single points on that structure and on its crystal's. By our own marks, a film keeps its phase if at most a twentieth of its middle layers' bonds break, as few are new, and as vectors they lie within 0.35 Å of the crystal's on average. A bond that moves by over 1.2 Å counts as broken.", "known_errors": ["r²SCAN+rVV10's bare surface energies, as means over Wulff shapes, against 17 measured on oxides, nearly all by calorimetry on powders: 28% off on average (our mark is 25%), and 7 are too large in size; the changes between them are 79% off (mark 50%), and 37 of 49 go the right way. This missed our marks. The measurements disagree too: monoclinic ZrO2 has 3.45 J/m² by its heat of solution (Radha et al., 2009), and 1.93 by that of adsorbing water (Drazin and Castro, 2015).", "r²SCAN+rVV10's shifts of the outer atoms, against 18 from diffraction on TiO2, Al2O3, MgO and ZnO: 64% off on average (our mark is 40%), and 12 are too large in size; 16 of 18 have the right sign. This missed our marks.", "The crystals' ionisation energies in HSE06, one-shot or self-consistent, against 9 from photoemission on oxides and GaN: 7% off on average (our mark is 10%), and 3 are too large in size; the changes between them are 71% off (mark 50%), and 24 of 27 go the right way. This missed our marks.", "A search with twice the effort, from another seed, found a lower form, by over 0.02 J/m², in 0 of 40 bare films that keep their phase. The largest gain was 0.00 J/m², or 0% of their mean surface energy.", "The records give the forms so found, but a film with no such start may have missed as much.", "In PBEsol, Quantum ESPRESSO's energies for each area differ from VASP's by 1.1% on average, in 82 of our bare films.", "On average over the 11 of our bare Ga2O3 films that had both, one-shot HSE06 differs from self-consistent HSE06 by 0.3% in the energy for each area, +0.09 eV (+1.2%) in the ionisation energy and +0.02 eV (+0.5%) in the gap."], "doubts": ["Some of these results are doubtful; see the notes after them."], "thickness_at_the_crystal's_density_nm": 1.5, "r²SCAN+rVV10_phase": "Of the 120 bonds that its middle has as cut, it has broken 2, and it has made 0 new. As vectors they lie 0.14 Å from the crystal's. The coordination there is 4.9. So it keeps its phase.", "energies": {"about": "The film's energy over that of its crystal under the same strain, for the area of its two faces, so it's their mean.", "surface_energy_J_per_m2": {"r²SCAN+rVV10": 1.694, "r²SCAN": 1.472, "PBEsol": 1.3, "LDA": 1.483, "spread_as_percent_of_the_main_value": 23}, "the_compound's_usual_phase": "β (C2/m)", "the_film's_energy_over_that_phase's_crystal_meV_per_cation": {"r²SCAN+rVV10": 406.2, "r²SCAN": 348.5, "PBEsol": 311.8, "LDA": 376.6}, "its_own_crystal's_part_of_that_meV_per_cation": {"r²SCAN+rVV10": 25.8, "r²SCAN": 18.1, "PBEsol": 19.9, "LDA": 43.6}}, "r²SCAN+rVV10_stress": {"about": "The film's stress beyond its crystal's, as the mean of its two faces. It's positive where a face would shrink, and x is along the cell's first axis.", "surface_stress_N_per_m": {"xx": -2.41, "yy": -2.02, "xy": 0.37}, "the_crystal's_own_GPa": {"xx": 8.46, "yy": 5.88, "xy": 0.32}}, "levels_eV": {"the_top's_vacuum_over_the_bottom's": {"r²SCAN+rVV10": 0.0, "r²SCAN": 0.0, "PBEsol": 0.0, "LDA": 0.0}}, "r²SCAN+rVV10_structure": {"about": "Coordinations are Hoppe's effective ones, with their weighted bond lengths. An anion's charge is Bader's, with its hydrogens'. A face's anions are those down to 1.2 Å under its outer layer of cations.", "space_group_within_0.05_A": "P-1", "its_cut_leaves_two_like_faces": true, "the_crystal": {"coordination": 4.9, "bond_A": 1.946, "bader_charge_e": 1.95, "anions": ["4 O on 3 cations at 1.90 Å, -1.30 e", "2 O on 4 cations at 2.03 Å, -1.30 e"]}, "layers_of_cations_from_the_top": {"coordination": [3.8, 4.6, 4.6, 4.9, 4.9, 4.9, 4.9, 4.6, 4.6, 3.8], "bond_A": [1.869, 1.924, 1.915, 1.941, 1.945, 1.945, 1.941, 1.915, 1.924, 1.869], "bader_charge_e": [1.89, 1.94, 1.92, 1.95, 1.95, 1.95, 1.95, 1.92, 1.94, 1.89]}, "each_face's_anions_and_any_foreign_ones_inside": {"top": ["2 O on 2 cations at 1.80 Å, -1.21 e", "7 O on 3 cations at 1.91 Å, -1.28 e"], "bottom": ["2 O on 2 cations at 1.80 Å, -1.21 e", "7 O on 3 cations at 1.91 Å, -1.28 e"]}, "cell_A": [[5.929, 0.0, 0.0], [2.955, 12.132, 0.0], [0.0, 0.0, 28.8]], "fractional_positions": {"O": "0.9687 0.8439 0.7574; 0.0776 0.1132 0.7570; 0.1171 0.5547 0.7443; 0.6663 0.4401 0.7442; 0.3440 0.9271 0.7144; 0.7799 0.7131 0.7104; 0.7577 0.0070 0.7093; 0.1460 0.3355 0.7069; 0.3810 0.6672 0.7011; 0.3863 0.1750 0.6595; 0.7844 0.5097 0.6590; 0.2892 0.4899 0.6569; 0.9392 0.1675 0.6564; 0.0412 0.8311 0.6559; 0.5881 0.8333 0.6459; 0.7350 0.0084 0.6049; 0.5600 0.3312 0.6046; 0.2471 0.9995 0.6043; 0.8952 0.6728 0.6038; 0.0949 0.3258 0.6031; 0.4461 0.6613 0.6031; 0.2379 0.5037 0.5535; 0.7577 0.4941 0.5533; 0.3841 0.1758 0.5530; 0.0540 0.8394 0.5521; 0.9390 0.1642 0.5505; 0.6101 0.8262 0.5504; 0.4484 0.6614 0.5006; 0.8927 0.6721 0.5003; 0.7358 0.0035 0.5002; 0.2640 0.9966 0.4998; 0.1072 0.3280 0.4997; 0.5515 0.3387 0.4994; 0.3897 0.1739 0.4496; 0.0608 0.8360 0.4495; 0.9459 0.1607 0.4478; 0.6158 0.8243 0.4470; 0.2422 0.5060 0.4467; 0.7620 0.4964 0.4465; 0.5538 0.3388 0.3969; 0.9050 0.6743 0.3969; 0.1047 0.3273 0.3962; 0.7528 0.0007 0.3957; 0.4399 0.6689 0.3954; 0.2649 0.9917 0.3951; 0.4119 0.1668 0.3540; 0.9588 0.1690 0.3441; 0.0610 0.8326 0.3436; 0.7106 0.5103 0.3431; 0.2155 0.4904 0.3410; 0.6138 0.8252 0.3405; 0.6190 0.3330 0.2989; 0.8540 0.6646 0.2931; 0.2424 0.9931 0.2907; 0.2202 0.2871 0.2896; 0.6561 0.0730 0.2855; 0.3337 0.5601 0.2558; 0.8829 0.4455 0.2557; 0.9225 0.8869 0.2430; 0.0314 0.1563 0.2426", "Ga": "0.0491 0.9751 0.7434; 0.0834 0.7123 0.7240; 0.9260 0.4695 0.7195; 0.4116 0.5185 0.7166; 0.6787 0.8693 0.7114; 0.1279 0.1893 0.7074; 0.6988 0.0940 0.6579; 0.6390 0.6691 0.6562; 0.2755 0.8994 0.6529; 0.3175 0.3381 0.6499; 0.7831 0.4155 0.6086; 0.2052 0.5905 0.6077; 0.8412 0.8427 0.6039; 0.1435 0.1576 0.6024; 0.6645 0.6557 0.5527; 0.6975 0.0928 0.5521; 0.2985 0.9088 0.5519; 0.3410 0.3438 0.5505; 0.8430 0.8419 0.5006; 0.2059 0.5906 0.5002; 0.7940 0.4095 0.4998; 0.1568 0.1583 0.4994; 0.6589 0.6564 0.4496; 0.7014 0.0913 0.4481; 0.3024 0.9073 0.4479; 0.3353 0.3444 0.4473; 0.8565 0.8425 0.3976; 0.1587 0.1574 0.3961; 0.7947 0.4096 0.3924; 0.2168 0.5846 0.3914; 0.6824 0.6620 0.3501; 0.7245 0.1008 0.3471; 0.3610 0.3310 0.3438; 0.3013 0.9062 0.3420; 0.8723 0.8108 0.2926; 0.3213 0.1309 0.2885; 0.5884 0.4817 0.2834; 0.0740 0.5306 0.2805; 0.9166 0.2879 0.2760; 0.9510 0.0250 0.2566"}}, "notes_on_the_results": {"doubts": ["It was cut through a plane of cations, which left at least one face grooved or stepped, with its outer plane only partly filled. Its layers here are equal groups of cations in order of their heights as cut, and one may span two planes. Its faces have since rearranged, and a cation has moved by 2.8 Å."]}, "run_times": ["a crystal's r²SCAN+rVV10 relaxation in VASP, with steps from PET-MAD, 3 runs (10 atoms): 616 to 1,612 s each on 16 vCPUs (AMD EPYC).", "a search of the faces with the learned potential PET-MAD, 5 runs (100 atoms): 337 to 1,454 s each on 16 vCPUs (AMD EPYC, Intel Xeon).", "a film's r²SCAN+rVV10 relaxation in VASP, with steps from PET-MAD, 7 runs (100 atoms): 1,426 to 2,968 s each on 32 vCPUs (AMD EPYC, Intel Xeon).", "relaxations with the learned potential PET-MAD, 4 runs (100 atoms): 46 to 84 s each on 8 vCPUs (AMD EPYC, Intel Xeon).", "a film's single points in VASP, in r²SCAN+rVV10, r²SCAN, PBEsol and the LDA, with Bader's charges by critic2 (100 atoms): 5,144 s on 32 vCPUs (AMD EPYC).", "a crystal's single points in VASP, in r²SCAN+rVV10, r²SCAN, PBEsol and the LDA, with Bader's charges by critic2, 2 runs (10 atoms): 716 to 809 s each on 8 vCPUs (AMD EPYC).", "a crystal's single points in VASP, in r²SCAN+rVV10, r²SCAN, PBEsol and the LDA, with Bader's charges by critic2 (10 atoms): 281 s on 16 vCPUs (Intel Xeon).", "a crystal's one-shot HSE06 single point in VASP, after one in r²SCAN+rVV10, 3 runs (10 atoms): 464 to 1,849 s each on 16 vCPUs (AMD EPYC)."]}